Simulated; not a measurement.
{"formula": "MgPdZn2", "space_group": "Pmmn", "property": "plasma frequency and Fermi velocity", "method": {"name": "r²SCAN", "program": "The DFT code and BoltzTraP2 26.3.1", "known_error": "In our tests on 28 metals, its plasma frequencies missed the measured ones by 13% in the median and were mostly too high, most of all in the magnets Fe and FeSn, at 1.7 and 2.6 times the measured."}, "notes": ["BoltzTraP2 interpolated the bands from 728 irreducible k-points. The sums over the Fermi surface are at 300 K, without spin–orbit coupling. The plasma frequency is Drude's, unscreened. All electrons are taken to have one mean free path λ, which isn't calculated. Correlations that make electrons heavier are left out."], "caution": "The crystal's structure or ground state is in some doubt; see the notes after the results.", "structure": {"origin_choice": 2, "cell": {"a": 4.463, "b": 5.447, "c": 4.906}, "sites": [["Mg", "2a", 0.25, 0.25, 0.1367], ["Pd", "2b", 0.25, 0.75, 0.1737], ["Zn", "4e", 0.25, 0.5044, 0.6518]], "relaxed_in": "r²SCAN", "starting_structure": "a calculated one from the Open Quantum Materials Database"}, "values": {"plasma_frequency_eV": 6.92, "rms_fermi_velocity_1e5_m_per_s": 9.51, "resistivity_times_mean_free_path_1e-16_ohm_m2": 10.4, "lowest_plasma_frequency_eV": 5.88, "highest_plasma_frequency_eV": 8.13, "resistivity_times_mean_free_path_along_best_axis_1e-16_ohm_m2": 8.13, "resistivity_times_mean_free_path_along_worst_axis_1e-16_ohm_m2": 12.5}, "ground_state": {"method": "r²SCAN", "program": "dft", "energy_above_hull_meV_per_atom": 36, "magnetic_order": "none"}, "notes_on_the_results": {"notes": ["The plasma frequency is 8.13 eV along a, 6.56 along b and 5.88 along c, with a root mean square of 6.92. On their own k-mesh, these sums have 0.30 states per eV and atom at the Fermi level.", "The resistivity times λ is 8.13 × 10⁻¹⁶ Ω m² along a, 11.5 along b and 12.5 along c, with a harmonic mean of 10.4.", "The remaining notes are on the crystal's structure and ground state.", "Another structure of this formula, one from OQMD in space group I4/mmm, lies 16 meV per atom below the crystal."]}, "run_times": {"this_property": ["r²SCAN single point with band energies (8 atoms, 360 k-points, bands at 112 k-points): 14 s on 4 vCPUs (AMD EPYC).", "r²SCAN single point with band energies, 4 runs (8 atoms, 360 k-points): from 9 s to 12 s (both of those: bands at 320 k-points) on 16 vCPUs (AMD EPYC), summing to 42 s.", "BoltzTraP2, band interpolation and Boltzmann transport, 3 runs (8 atoms, 4 bands): from 11 s (300 irreducible k-points) to 17 s (728 irreducible k-points) on 4 vCPUs (AMD EPYC), summing to 40 s.", "Together these used 15 vCPU-minutes."]}}